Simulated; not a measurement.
{"formula": "CuAgIn", "space_group": "Ima2", "property": "orbital make-up of the electronic states", "method": {"name": "r²SCAN, with Löwdin's projections of the states", "program": "our DFT code", "known_error": "In our tests on 61 crystals, our DFT code and VASP agreed within 0.05 eV on a centre and 1 point on a share nine times in ten, but another choice of orbitals often changes a share by 10 to 60% of itself, and typically moves a centre by 0.1 eV, or by 0.3 for an early metal's d and 0.7 for a metal's p."}, "notes": ["Our DFT code projects the states on free atoms' orbitals, made orthogonal by Löwdin's method, and our own script averages over energy, so counts and shares are approximate.", "A shell's centre is the mean energy of the middle 80% of its filled states, over all its element's atoms, and its marks are the means around their 10% and 90% points. Its count includes its share of the bonds, so a formally empty shell has one too.", "Energies are from the Fermi level, and states are counted down to −12 eV, or −17 for In 5s and In 5p. A shell may have gaps between its marks, so its centre is a mean and needn't be a level. Weight in a distant band can pull a mark far out, and the centre too.", "Densities of states are of both spins, and are converged to about 5%, except beside narrow peaks and in dips. Those at the Fermi level are averaged over about 0.1 eV, so beside a steep edge they take in its tail.", "The rest of the states lies in shells that aren't named, such as most elements' outer s, or in no orbital, as between the atoms. Most metals' empty p shells aren't projected on, so their neighbours' counts and shares take in part of that weight.", "These states are calculated without spin–orbit coupling, which would split In 5p."], "structure": {"cell": {"a": 5.201, "b": 5.569, "c": 7.123}, "sites": [["Cu", "4a", 0, 0, 0], ["Ag", "4b", 0.25, 0.1318, 0.3277], ["In", "4b", 0.25, 0.645, 0.1812]], "relaxed_in": "r²SCAN", "starting_structure": "a calculated one from the Alexandria database"}, "values": {"filled_shells": {"Cu 3d": {"electrons_per_atom": 9.8, "centre_eV": -3.15, "lower_mark_eV": -4.3, "upper_mark_eV": -2.4}, "Ag 4d": {"electrons_per_atom": 9.8, "centre_eV": -5.22, "lower_mark_eV": -6.1, "upper_mark_eV": -3.7}, "In 5s": {"electrons_per_atom": 1.3, "centre_eV": -5.95, "lower_mark_eV": -8.9, "upper_mark_eV": -1.3}, "In 5p": {"electrons_per_atom": 2.5, "centre_eV": -3.6, "lower_mark_eV": -7.3, "upper_mark_eV": -0.7}}, "states_at_the_fermi_level_per_eV_per_atom": 0.19, "mean_states_per_eV_per_atom_in_ranges_from_the_fermi_level": {"−1.5 to 0 eV": 0.31, "−0.3 to 0 eV": 0.21, "0 to 0.3 eV": 0.19, "0 to 1.5 eV": 0.26}, "shares_at_the_fermi_level_percent": {"In 5p": 44, "In 5s": 10, "Cu 3d": 8, "Ag 4d": 5, "the rest": 32}, "states_at_the_fermi_level_per_eV_per_atom_of_its_element": {"Cu 3d": 0.049, "Ag 4d": 0.031, "In 5s": 0.061, "In 5p": 0.26}}, "ground_state": {"method": "r²SCAN", "program": "our DFT code", "energy_above_hull_meV_per_atom": 67, "magnetic_order": "none"}, "notes_on_the_results": {"notes": ["Within 1.5 eV of the Fermi level the density of states, per eV and atom and averaged over about 0.1 eV, is highest (0.40) at −0.85 eV. Within 1.5 eV of the Fermi level it is lowest (0.17) at +0.35 eV.", "The remaining notes are on the crystal's structure and ground state.", "The crystal's relaxation began in space group Cc with 6 atoms in the primitive cell, and ended within 0.03 Å of the higher symmetry of space group Ima2."]}, "run_times": {"this_property": ["Our DFT code, r²SCAN single point with density of states (6 atoms, 576 k-points, 3,600-point k-mesh for the density of states): 56 s on 16 vCPUs (AMD EPYC)."]}}